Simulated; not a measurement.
{"material": "amorphous In₃₉Sn₃₉Ga₂₂ oxide", "nominal_atomic_percent": {"Ga": 8.16, "In": 14.47, "O": 62.89, "Sn": 14.47}, "how_its_cells_were_made": "The learned potential PET-MAD-S 1.6 cooled 6 melts of about 97 atoms (starting temperature 3600 to 4200 K) at 79 to 91 K/ps, with its pressure corrected to DFT's, to 45% of their starting temperature, and then to 300 K in a few ps. VASP, in r²SCAN+rVV10 without spin, then relaxed each glass's atoms and volume at 0 K. Springs kept the hot anions from pairing. So fast a quench leaves more disorder than a real glass has, and the composition may really crystallise or unmix.", "cell": "Number 2 of 6. One cell's values scatter about the glass's.", "atoms_in_the_cell": {"Ga": 8, "In": 14, "O": 61, "Sn": 14}, "structure": {"method": "A learned potential's quench, last relaxed in r²SCAN+rVV10 by our DFT code.", "cubic_cell_side_angstrom": 10.74, "positions_angstrom": {"Ga": [[1.01, 5.45, 3.69], [8.13, 10.02, 4.21], [1.93, 1.57, 3.77], [6.54, 6.46, 8.35], [2.39, 3.77, 1.56], [3.28, 7.64, 4.9], [6.69, 0.75, 7.72], [5.47, 4.85, 0.28]], "In": [[2.11, 10.22, 1.5], [10.13, 10.56, 9.89], [8.94, 8.93, 7.06], [8.45, 4.96, 1.71], [4.88, 9.2, 9.85], [0.29, 5.06, 9.7], [5.72, 5.3, 5.16], [0.42, 6.11, 6.46], [8.03, 2.95, 10.01], [3.63, 5.88, 8.03], [10.17, 2.14, 1.6], [6.11, 7.67, 2.29], [7.49, 10.51, 1.23], [10.41, 7.92, 1.55]], "O": [[9.22, 5.43, 5.38], [5.35, 10.22, 8.03], [6.28, 3.4, 4.65], [4.91, 6.34, 1.15], [10.16, 6.07, 2.95], [0.33, 1.0, 8.41], [5.71, 0.31, 0.32], [8.79, 1.2, 0.18], [7.73, 8.5, 5.35], [8.98, 2.82, 8.14], [7.15, 0.69, 5.1], [4.96, 7.31, 8.64], [9.02, 9.24, 0.4], [2.99, 1.49, 7.59], [2.19, 6.71, 10.51], [7.8, 7.84, 8.39], [9.0, 3.39, 2.86], [1.7, 6.6, 8.0], [4.26, 10.6, 5.21], [0.86, 9.28, 0.12], [1.15, 2.93, 2.7], [8.42, 0.17, 7.79], [1.62, 3.77, 10.65], [4.22, 3.65, 1.38], [10.24, 7.82, 5.8], [8.16, 6.96, 1.58], [3.86, 4.04, 6.97], [3.66, 1.87, 10.02], [4.71, 4.53, 9.35], [6.97, 6.22, 3.74], [0.87, 1.12, 0.33], [2.27, 5.43, 2.37], [6.82, 3.71, 0.88], [1.22, 4.53, 5.31], [4.16, 7.63, 3.3], [8.79, 0.71, 2.92], [2.33, 9.04, 5.85], [6.81, 5.19, 7.02], [9.87, 10.39, 5.56], [9.86, 5.44, 7.98], [9.65, 3.94, 0.25], [10.53, 8.98, 8.44], [6.5, 8.53, 0.22], [1.55, 7.0, 4.66], [5.97, 1.57, 2.89], [0.94, 1.69, 5.61], [10.17, 6.86, 10.43], [2.91, 9.39, 8.71], [1.54, 8.27, 2.44], [8.97, 2.68, 5.61], [9.66, 8.73, 3.41], [7.17, 5.73, 9.94], [5.58, 1.91, 6.77], [4.27, 6.52, 5.96], [6.41, 2.06, 9.09], [3.32, 2.48, 4.66], [1.35, 3.6, 8.11], [6.93, 9.44, 2.9], [1.15, 10.68, 3.42], [3.18, 1.11, 2.22], [3.68, 8.98, 0.81]], "Sn": [[1.71, 2.09, 9.46], [8.62, 4.29, 6.87], [8.17, 7.53, 10.35], [3.53, 10.31, 7.02], [8.77, 7.05, 4.33], [1.39, 8.14, 9.31], [9.95, 1.32, 6.75], [0.62, 9.12, 4.6], [2.2, 3.08, 6.32], [7.84, 2.24, 3.92], [4.79, 1.76, 1.23], [3.08, 7.17, 1.56], [4.65, 2.73, 8.4], [5.17, 1.55, 4.8]]}}, "density": {"method": "The volume that VASP's r²SCAN+rVV10 gave after the learned potential's quench.", "known_error": "It was 4% from the measured density (root mean square) in 45 oxide glasses and dense films.", "g_per_cm3": 6.44}, "thermal_conductivity": {"method": "Calculated by the harmonic theory of Allen and Feldman, in r²SCAN+rVV10 without spin, by our plane-wave PAW DFT code. That relaxed the cell's atoms again at its volume, to 0.003 eV/Å, and found its force constants by perturbation theory, at 500 eV and Γ. They were interpolated to 4×4×4 wavevectors, with the long-ranged forces of the Born charges. A mode's diffusivity sums its couplings to the others by the heat flux, and we gave that sum's delta function a Gaussian's standard deviation of 1.1 meV, which is four spacings of the lower half of the modes. The modes have Bose–Einstein statistics, and the structure is frozen at every temperature. Anharmonicity, the long free paths of sound waves, any electrons' heat and a film's interfaces are left out.", "known_error": "It usually reads low, and it failed its check on films. For about 55 bulk oxide glasses at room temperature, it gave a median 0.8 of the measured value, and 0.65 to 1.1 for eight in ten. About a quarter of those were measured as diffusivities, which we multiplied by our own heat capacities. For 19 oxide and nitride films the median was 0.8 too, but that range was 0.5 to 1.6, and it predicted the changes between one laboratory's films no better than assuming none. In–Zn and In–Ga–Zn oxides read 0.45 to 0.75, and no oxide of Hf or Zr could be checked. Other temperatures are nearly unchecked, and the cold values can be much lower still, as Si₃N₄'s was at 100 K.", "cautions": ["Some of these results are doubtful; see the notes after them."], "at_300_k_w_per_m_k": 0.817, "along_x_y_and_z_at_300_k_w_per_m_k": [0.807, 0.812, 0.831], "by_temperature_w_per_m_k": {"100 K": 0.457, "150 K": 0.599, "200 K": 0.698, "250 K": 0.768, "300 K": 0.817, "400 K": 0.876, "500 K": 0.909, "600 K": 0.929}, "notes_on_the_results": {"cautions": ["In this cell, some interpolated modes away from Γ are imaginary, and are left out."]}}, "dielectric_response": {"method": "Perturbation theory in r²SCAN+rVV10 by our DFT code, on a shifted 2×2×2 mesh, with the ions' part from the harmonic modes at Γ. One soft mode can dominate that part in a cell.", "known_error": "These weren't themselves checked against measurements. In 356 oxide cells both constants were a median 2% above those of a method in VASP, whose static constant erred by about 25% against measured oxides. That one was 1.6 to 1.8 times too high for five of nine films with much La or Zr, and only 0.4 to 0.6 of the four highest measured constants, those of Nb₂O₅, SrTa₂O₆, LaLuO₃ and a bismuth borate.", "electronic_dielectric_constant": 4.19, "static_dielectric_constant": 18.0, "mean_born_charges_e": {"Ga": 3.04, "In": 3.32, "O": -2.09, "Sn": 4.02}}, "run_times": ["r²SCAN+rVV10 relaxation, perturbation theory with a field and Allen–Feldman sums in our DFT code (97 atoms): 591 s on 16 vCPUs (AMD EPYC)."]}